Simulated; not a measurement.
{"material": "Fd-3m YIr₂(110) on C2/c Cu₆Sn₅(001)", "family": "joints between two conductors", "design": {"substrate": "Cu6Sn5", "film": "YIr2", "fit": 1}, "method": "One abrupt interface between two stoichiometric slabs in vacuum, at 0 K, with the film strained to the substrate. Indices are on the axes of each space group's standard setting. Each crystal was relaxed beforehand in r²SCAN+rVV10 in VASP. The learned potential PET-MAD ranked its faces and endings, and with D3 chose the arrangement, and but for magnetic metals and some other magnets set the film's thinning and inner displacements and each slab's far face, which DFT holds as they are. r²SCAN+rVV10 in our DFT code (PAW, 480 eV, dipole correction) relaxed up to 6 Å on each side of the interface, and the same atoms of each slab alone, for up to three pairs of endings. The values are those of the pair with the highest work of separation less the cost of its two cuts, which is the potential's less what the bare slabs gain in DFT.", "check_against_measurements": {"summary": "The works were compared with published values for 30 pairs. The 6 pairs of solid elements, whose values rest on estimated surface energies, were 0.27 J/m² off (root mean square), but the 24 of a metal on a carbide, nitride or boride, mostly measured as liquid drops and then raised by 28% (the median by which the solid metals' calculated surface energies exceed their liquids' measured surface tensions), were 1.3 J/m² too high on average, and their differences hardly beat predicting none (1.15 against 1.26 J/m²). The work functions of 41 faces, nearly all of elements, were 0.31 eV off, and 0.11 eV too low on average. Works between other compounds, and the distance, are unchecked. About a fifth of the library was added after this comparison: most of its magnets, ordered alloys and semimetals, every crystal of over 24 atoms, and those with Pr, Nd or a noble gas.", "properties": {"work of separation": {"bar": "missed, with an error in a change of 1.18 J/m², against a bar of 0.45 and 1.44 for predicting no change", "least_change_taken_as_resolved": "1.45 J/m²"}, "contact potential": {"bar": "missed, with an error in a change of 0.41 eV, against a bar of 0.30 and 0.82 for predicting no change", "least_change_taken_as_resolved": "0.45 eV"}}}, "warnings": ["Nothing tests how far the two crystals would react in time, or whether this interface could be grown. Other faces, endings or oxygen contents can give very different values."], "substrate": {"formula": "Cu6Sn5", "space_group": "C2/c", "lattice_lengths_A": [10.944, 7.237, 9.824], "face": "(001)", "cells_in_the_ending": 1, "outer_planes_before_relaxing": "Cu, Sn at 0.3 Å, Cu at 0.9 Å, CuSn at 1.4 Å", "on_the_relaxed_bare_face": "each element's outermost atom lies at a depth of 0.0 Å for Sn and 0.1 Å for Cu", "bare_work_function_eV": 4.48}, "film": {"formula": "YIr2", "space_group": "Fd-3m", "lattice_lengths_A": [7.514, 7.514, 7.514], "face": "(110)", "cells_in_the_ending": 1, "outer_planes_before_relaxing": "Ir₂, Y₂Ir₂ at 1.3 Å, Ir₂ at 2.7 Å", "on_the_relaxed_bare_face": "each element's outermost atom lies at a depth of 0.0 Å for Ir and 1.0 Å for Y", "note": "The lattice lengths are the unstrained crystal's, and the bare levels the strained film's.", "bare_work_function_eV": 4.48}, "fit": "2 cells of YIr₂(110) on 2 of Cu₆Sn₅(001), with [001] along [010], in 79.2 Å² and 126 atoms; the film is strained by +3.0% and −3.7% in the plane and +1.0% along its normal", "values": {"work_of_separation_J_per_m2": 3.18, "shortest_distance_across_A": 2.5, "contact_potential_eV": -0.0}, "standard_errors": {}, "definitions": {"work_of_separation_J_per_m2": "The energy to part the interface into two relaxed slabs, with the film still strained.", "shortest_distance_across_A": "The shortest distance between an atom of the substrate and one of the film.", "contact_potential_eV": "The film's work function less the substrate's, on the bare faces that join."}, "search": ["the learned potential PET-MAD, with D3's dispersion, relaxed 96 placings of 9 pairs of endings, and has a work of separation of 3.42 J/m² for this one", "Cu₆Sn₅ ends, before relaxing and in one cell of its face, in Cu, Sn at 0.3 Å, Cu at 0.9 Å, CuSn at 1.4 Å", "YIr₂ ends, before relaxing and in one cell of its face, in Ir₂, Y₂Ir₂ at 1.3 Å, Ir₂ at 2.7 Å"], "other_endings": ["in the same DFT with Cu₆Sn₅ ending in CuSn, Sn at 0.6 Å, Cu at 1.3 Å, Sn at 1.7 Å, which ranks 0.14 J/m² behind: contact potential −0.02 eV and work of separation 3.04 J/m², with a bare work function of 4.49 eV for Cu₆Sn₅ and Ir–Cu nearest across (its joined cell's furthest atom, of Cu, moved 2.36 Å; less sure, for a rearranged joined cell and a rearranged bare slab)", "in the same DFT with Cu₆Sn₅ ending in Cu, CuSn at 0.9 Å, Sn at 1.3 Å, Cu at 2.1 Å, which ranks 0.31 J/m² behind: contact potential −0.11 eV and work of separation 2.89 J/m², with a bare work function of 4.58 eV for Cu₆Sn₅ and Ir–Cu nearest across (its joined cell's furthest atom, of Sn, moved 1.47 Å; less sure, for a rearranged joined cell and a rearranged bare slab)"], "bonding": "shortest distance across 2.50 Å (Ir–Cu, the film's atom first); contacts within 1.17 times their covalent radii and 0.7 Å of both atoms' shortest: Ir–Cu 16.4 per nm² at 2.50–3.13 Å, Ir–Sn 10.1 per nm² at 2.52–2.97 Å, Y–Cu 5.1 per nm² at 2.83–3.20 Å, Y–Sn 3.8 per nm² at 3.11–3.19 Å", "structure": {"cell_A": [[-3.992, 6.036, 0.0], [-9.128, -6.036, 0.0], [0.0, 0.0, 40.32]], "symbols": "Sn Cu Sn Cu Sn Cu Cu Sn Cu Sn Cu Sn Cu Sn Cu Sn Cu Cu Sn Cu Sn Cu Sn Cu Sn Cu Sn Cu Cu Sn Cu Sn Cu Sn Cu Sn Cu Sn Cu Cu Sn Cu Sn Cu Sn Cu Sn Cu Sn Cu Cu Sn Cu Sn Cu Sn Cu Sn Cu Sn Cu Cu Sn Cu Sn Cu Y Y Ir Ir Ir Ir Y Y Ir Ir Ir Ir Y Y Ir Ir Ir Ir Y Y Ir Ir Ir Ir Y Y Ir Ir Ir Ir Y Y Ir Ir Ir Ir Y Y Ir Ir Ir Ir Y Y Ir Ir Ir Ir Y Y Ir Ir Ir Ir Y Y Ir Ir Ir Ir", "substrate_atoms": 66, "positions_from_the_learned_potential_A": [[-7.54, -2.24, 6.97], [-4.71, 1.24, 7.42], [-10.89, -1.47, 7.33], [-6.66, -0.07, 8.22], [-2.3, 1.53, 8.34], [-8.73, -1.16, 9.16], [-4.38, 0.04, 9.61], [-8.46, -3.82, 9.57], [-10.7, -2.48, 10.01], [-3.92, 4.69, 10.58], [-3.43, 2.07, 10.89], [-9.51, -0.52, 11.7], [-5.34, 0.81, 11.95], [-10.27, -3.86, 12.24], [-7.22, -0.47, 13.01], [-4.18, 2.92, 13.34], [-9.12, -1.91, 13.93], [-8.86, -4.45, 14.38], [-11.41, -0.59, 14.38], [-1.96, 2.83, 14.84], [-1.84, 0.21, 15.35], [-4.02, 1.69, 15.79], [-8.89, -2.94, 16.55], [-5.94, 0.43, 16.77], [-2.98, 3.77, 17.2], [-7.85, -0.82, 17.82], [-3.54, 0.84, 18.34], [-9.9, -2.17, 18.9], [-12.05, -1.08, 19.59], [-9.45, -4.84, 19.07], [-2.35, 2.39, 20.27], [-7.71, -1.54, 20.39], [-4.94, 1.52, 20.46], [-4.97, 3.8, 6.97], [-7.28, -4.79, 7.42], [-4.33, -1.47, 7.33], [-4.1, 5.97, 8.22], [-8.86, 1.53, 8.34], [-2.17, -1.16, 9.16], [-10.94, 0.04, 9.61], [-5.89, 2.22, 9.57], [-4.14, -2.48, 10.01], [-6.49, -1.35, 10.58], [-9.99, 2.07, 10.89], [-2.95, -0.52, 11.7], [-7.9, -5.23, 11.95], [-7.71, 2.18, 12.24], [-4.65, 5.57, 13.01], [-6.75, -3.11, 13.34], [-6.55, 4.13, 13.93], [-6.29, 1.59, 14.38], [-4.85, -0.59, 14.38], [-8.52, 2.83, 14.84], [-8.35, 0.18, 15.41], [-10.58, 1.62, 15.76], [-6.21, 3.12, 16.45], [-12.51, 0.37, 16.7], [-5.79, -2.3, 17.03], [-1.34, -0.79, 17.67], [-10.12, 0.42, 18.18], [-3.65, -1.91, 18.31], [-5.61, -0.62, 19.13], [-7.19, 1.53, 19.17], [-5.17, -2.92, 20.0], [-5.9, 4.45, 20.02], [-7.01, -4.55, 20.26], [-1.63, 0.1, 33.35], [-6.75, 2.89, 33.35], [-6.48, -0.02, 33.22], [-4.19, 1.49, 33.23], [-4.3, -0.83, 32.21], [-4.09, 3.81, 32.2], [-5.82, 1.47, 30.71], [-2.57, 1.51, 30.71], [-6.2, 4.51, 30.77], [-8.48, 3.0, 30.77], [-4.06, 3.76, 29.47], [-4.34, -0.77, 29.47], [-1.56, -0.02, 28.1], [-6.84, 3.0, 28.1], [-6.49, -0.02, 28.1], [-4.2, 1.49, 28.1], [-4.35, -0.77, 26.76], [-4.06, 3.75, 26.76], [-5.83, 1.46, 25.37], [-2.55, 1.48, 25.45], [-6.22, 4.51, 25.4], [-8.47, 3.0, 25.44], [-4.12, 3.75, 24.13], [-4.35, -0.85, 24.02], [-1.61, 0.06, 22.66], [-6.84, 2.85, 22.58], [-6.46, -0.06, 22.55], [-4.16, 1.45, 22.87], [-4.17, -0.84, 21.34], [-4.03, 3.75, 21.56], [-6.19, -2.92, 33.35], [-11.32, -0.13, 33.35], [-11.05, -3.04, 33.22], [-8.76, -1.53, 33.23], [-8.87, -3.85, 32.21], [-8.66, 0.8, 32.2], [-10.39, -1.55, 30.71], [-7.14, -1.51, 30.71], [-10.76, 1.49, 30.77], [-13.04, -0.02, 30.77], [-8.62, 0.74, 29.47], [-8.91, -3.79, 29.47], [-6.12, -3.04, 28.1], [-11.41, -0.02, 28.1], [-11.05, -3.04, 28.1], [-8.76, -1.53, 28.1], [-8.91, -3.79, 26.76], [-8.63, 0.74, 26.76], [-10.41, -1.52, 25.43], [-7.14, -1.5, 25.4], [-10.75, 1.47, 25.4], [-13.04, -0.02, 25.41], [-8.6, 0.79, 24.04], [-8.84, -3.84, 24.03], [-6.16, -2.99, 22.75], [-11.38, -0.13, 22.58], [-11.06, -3.05, 22.91], [-8.82, -1.49, 22.88], [-9.04, -3.68, 21.39], [-8.77, 0.87, 21.35]], "relaxed_positions_A": [[-7.54, -2.24, 6.97], [-4.71, 1.24, 7.42], [-10.89, -1.47, 7.33], [-6.66, -0.07, 8.22], [-2.3, 1.53, 8.34], [-8.73, -1.16, 9.16], [-4.38, 0.04, 9.61], [-8.46, -3.82, 9.57], [-10.7, -2.48, 10.01], [-3.92, 4.69, 10.58], [-3.43, 2.07, 10.89], [-9.51, -0.52, 11.7], [-5.34, 0.81, 11.95], [-10.27, -3.86, 12.24], [-7.22, -0.47, 13.01], [-4.18, 2.92, 13.34], [-9.12, -1.91, 13.93], [-8.86, -4.45, 14.38], [-11.41, -0.59, 14.38], [-1.96, 2.83, 14.84], [-1.81, 0.21, 15.35], [-4.0, 1.68, 15.78], [-8.89, -2.95, 16.55], [-5.93, 0.42, 16.77], [-2.99, 3.78, 17.19], [-7.85, -0.8, 17.82], [-3.48, 0.83, 18.33], [-9.9, -2.14, 18.88], [-12.07, -1.08, 19.6], [-9.43, -4.82, 19.1], [-2.34, 2.48, 20.26], [-7.69, -1.6, 20.39], [-4.85, 1.5, 20.45], [-4.97, 3.8, 6.97], [-7.28, -4.79, 7.42], [-4.33, -1.47, 7.33], [-4.1, 5.97, 8.22], [-8.86, 1.53, 8.34], [-2.17, -1.16, 9.16], [-10.94, 0.04, 9.61], [-5.89, 2.22, 9.57], [-4.14, -2.48, 10.01], [-6.49, -1.35, 10.58], [-9.99, 2.07, 10.89], [-2.95, -0.52, 11.7], [-7.9, -5.23, 11.95], [-7.71, 2.18, 12.24], [-4.65, 5.57, 13.01], [-6.75, -3.11, 13.34], [-6.55, 4.13, 13.93], [-6.29, 1.59, 14.38], [-4.85, -0.59, 14.38], [-8.52, 2.83, 14.84], [-8.36, 0.19, 15.4], [-10.59, 1.63, 15.75], [-6.2, 3.09, 16.46], [-12.49, 0.37, 16.72], [-5.78, -2.28, 17.01], [-1.33, -0.8, 17.69], [-10.11, 0.44, 18.2], [-3.64, -1.96, 18.32], [-5.56, -0.62, 19.15], [-7.17, 1.52, 19.22], [-5.14, -2.94, 20.07], [-5.95, 4.51, 20.07], [-6.99, -4.57, 20.29], [-1.65, 0.08, 33.4], [-6.77, 2.87, 33.4], [-6.5, -0.03, 33.27], [-4.21, 1.47, 33.27], [-4.32, -0.84, 32.25], [-4.11, 3.8, 32.25], [-5.84, 1.46, 30.76], [-2.59, 1.5, 30.76], [-6.21, 4.49, 30.82], [-8.49, 2.98, 30.82], [-4.08, 3.74, 29.51], [-4.36, -0.79, 29.51], [-1.58, -0.04, 28.15], [-6.86, 2.98, 28.15], [-6.5, -0.04, 28.14], [-4.22, 1.48, 28.15], [-4.36, -0.79, 26.8], [-4.08, 3.74, 26.8], [-5.85, 1.46, 25.41], [-2.57, 1.47, 25.48], [-6.23, 4.5, 25.46], [-8.48, 2.98, 25.48], [-4.1, 3.73, 24.2], [-4.38, -0.84, 24.12], [-1.63, 0.03, 22.74], [-6.85, 2.84, 22.62], [-6.5, -0.11, 22.67], [-4.19, 1.43, 22.88], [-4.24, -0.87, 21.45], [-4.1, 3.75, 21.61], [-6.21, -2.94, 33.4], [-11.34, -0.14, 33.4], [-11.06, -3.05, 33.27], [-8.78, -1.55, 33.27], [-8.88, -3.86, 32.25], [-8.67, 0.78, 32.25], [-10.4, -1.56, 30.76], [-7.15, -1.52, 30.76], [-10.78, 1.47, 30.82], [-13.06, -0.03, 30.82], [-8.64, 0.72, 29.51], [-8.93, -3.81, 29.51], [-6.14, -3.06, 28.15], [-11.42, -0.03, 28.15], [-11.07, -3.06, 28.14], [-8.78, -1.54, 28.15], [-8.93, -3.8, 26.8], [-8.64, 0.72, 26.8], [-10.43, -1.54, 25.45], [-7.15, -1.53, 25.43], [-10.77, 1.47, 25.45], [-13.07, -0.02, 25.46], [-8.62, 0.75, 24.13], [-8.88, -3.83, 24.12], [-6.17, -3.05, 22.79], [-11.4, -0.14, 22.58], [-11.09, -3.09, 22.89], [-8.82, -1.52, 22.89], [-9.03, -3.7, 21.45], [-8.74, 0.83, 21.43]], "largest_force_eV_per_A": 0.022}, "run_times": ["structure search with the learned potential PET-MAD and D3 (126 atoms): 423 s on 16 vCPUs (AMD EPYC).", "r²SCAN+rVV10 relaxation of a slab in our DFT code, 7 runs (60 to 126 atoms): 85 to 454 s each on 16 vCPUs (Intel Xeon).", "r²SCAN+rVV10 single point of a slab in our DFT code, 3 runs (126 atoms): 240 to 277 s each on 60 vCPUs (AMD EPYC).", "r²SCAN+rVV10 single point of a slab in our DFT code, 4 runs (60 to 66 atoms): 133 to 223 s each on 16 vCPUs (Intel Xeon)."]}